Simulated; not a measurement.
{"formula": "Na2LiGaBr4", "space_group": "Imma", "property": "relaxed structure and formation energy", "method": {"name": "r²SCAN+rVV10", "program": "dft"}, "notes": ["A learned potential took the relaxation's first steps, and DFT finished it. No distortion of lower symmetry was looked for, except any that an order of spins or orbitals brings, so the crystal may be unstable against one.", "The hull is built from a list of measured and predicted phases of these elements, in the same method. Most of those were relaxed by a learned potential and then loosely by DFT, which in a few left the potential's cell as it was.", "A label such as Na1 counts that element's sites, in the structure's order.", "The formation energy is relative to bcc Na, bcc Li, α-Ga and solid Br₂.", "Our list of phases has no other structure of this formula, so none was compared.", "The gap of a halide in r²SCAN+rVV10 is typically 25 to 35% too narrow, by our tests."], "values": {"formation_energy_eV_per_atom": -1.415, "energy_above_hull_meV_per_atom": 87, "cohesive_energy_eV_per_atom": 3.02, "band_gap_eV": 3.33, "gap_is_direct": false, "least_direct_gap_eV": 3.46, "density_g_per_cm3": 3.56, "volume_Å3_per_atom": 25.82, "magnetic_order": "none", "dimensions_of_bonding": 3, "is_polar": false, "nearest_neighbours_Å": {"Li–Br": 2.86, "Na–Br": 2.88, "Ga–Br": 3.02}, "neighbours": {"Na1": "6 Br (4 at 3.02 and 2 at 3.06 Å) [NaBr₆ octahedron]", "Na2": "6 Br (4 at 2.88 and 2 at 2.89 Å) [NaBr₆ octahedron, angles 87 to 93°]", "Li": "6 Br (2 at 2.86 and 4 at 2.89 Å) [LiBr₆ octahedron, angles 87 to 93°]", "Ga": "6 Br (2 at 3.02 and 4 at 3.03 Å) [GaBr₆ octahedron, angles 87 to 93°]", "Br1": "1 Li at 2.86 Å, 3 Na (2 at 2.88 and 1 at 3.06 Å) and 2 Ga at 3.03 Å", "Br2": "3 Na (1 at 2.89 and 2 at 3.02 Å), 2 Li at 2.89 Å and 1 Ga at 3.02 Å"}, "lowest_mixture_of_other_formulas": [{"formula": "NaBr", "space_group": "Fm-3m", "share_of_atoms": 0.375, "formation_energy_eV_per_atom": -1.8, "structure_is_from": "the Materials Project"}, {"formula": "NaGaBr3", "space_group": "P2_1/m", "share_of_atoms": 0.312, "formation_energy_eV_per_atom": -1.26, "structure_is_by_analogy": true}, {"formula": "LiBr", "space_group": "Fm-3m", "share_of_atoms": 0.25, "formation_energy_eV_per_atom": -1.736, "structure_is_from": "the Materials Project"}, {"formula": "Ga", "share_of_atoms": 0.062}], "energy_above_that_mixture_meV_per_atom": 87}, "structure": {"cell": {"a": 8.331, "b": 8.389, "c": 11.821}, "sites": [["Na", "4a", 0, 0, 0], ["Na", "4c", 0.25, 0.25, 0.25], ["Li", "4b", 0, 0, 0.5], ["Ga", "4d", 0.25, 0.25, 0.75], ["Br", "8h", 0, 0.0123, 0.2583], ["Br", "8i", 0.2389, 0.25, 0.4944]], "relaxed_in": "r²SCAN+rVV10", "before_relaxation": {"source": "a calculated one from the Alexandria database", "space_group": "Imma", "cell": {"a": 8.494, "b": 8.532, "c": 12.03}, "sites": [["Na", "4a", 0, 0, 0], ["Na", "4c", 0.25, 0.25, 0.25], ["Li", "4b", 0, 0, 0.5], ["Ga", "4d", 0.25, 0.25, 0.75], ["Br", "8h", 0, 0.0109, 0.2608], ["Br", "8i", 0.2389, 0.25, 0.495]]}}, "notes_on_the_results": {"notes": ["Through its 6 Br, Na1 shares edges with 6 Na, 2 Li and 4 Ga, and corners with 6 Li. Through its 6 Br, Na2 shares edges with 6 Na, 4 Li and 2 Ga, and corners with 6 Ga. Through its 6 Br, Li shares edges with 6 Na, 2 Li and 4 Ga, and corners with 6 Na. Through its 6 Br, Ga shares edges with 6 Na, 4 Li and 2 Ga, and corners with 6 Na.", "No moments survive from a start with parallel spins.", "The band gap is indirect, from a point near k = (0.13, 0.65, 0) to Γ. The least direct gap lies at the zone-boundary point k = (0, 0.5, 0.5). Here k is in the reciprocal axes of the conventional cell."], "on_the_method": {"known_error": "On compounds with a large volume per atom in our tests, it missed measured formation enthalpies by 0.06 eV per atom and volumes by 1.7% on average. Its competing phases and elements may have used any of our builds. Put on one zero, their energies agreed within 0.13 meV per atom in nine of ten, but about one magnetic run in fifty ended in another state."}}, "run_times": {"relaxation_and_ground_state": ["The learned potential PET-MAD, first guess at the structure, which DFT may not use (16 atoms): 10 s on 4 vCPUs (AMD EPYC).", "r²SCAN+rVV10 single point (16 atoms, 3×3×3 k-mesh, spin-polarised): 22 s on 4 vCPUs (Intel Xeon).", "r²SCAN+rVV10 relaxation, 2 runs (16 atoms): 7 s (3×3×3 k-mesh, 5 steps) and 10 s (5×5×5 k-mesh, 2 steps) on 16 vCPUs.", "r²SCAN+rVV10 single point with band energies, 2 runs (16 atoms, 3×3×3 k-mesh): 6 s (bands at 55 k-points) and 11 s (bands at 30 k-points) on 16 vCPUs (Intel Xeon).", "Together these used 11 vCPU-minutes."]}}